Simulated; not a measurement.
{"formula": "MoN", "space_group": "P6_3/mmc", "property": "relaxed structure and formation energy", "method": {"name": "r²SCAN", "program": "dft", "known_error": "On compounds other than oxides and halides in our tests, it missed measured formation enthalpies by 0.06 eV per atom and volumes by 1.6% on average."}, "notes": ["A learned potential took the relaxation's first steps, and DFT finished it. No distortion of lower symmetry was looked for, except any that an order of spins or orbitals brings, so the crystal may be unstable against one.", "The hull is built from a list of measured and predicted phases of these elements, in the same method. Most of those were relaxed by a learned potential and then loosely by DFT, which in a few left the potential's cell as it was.", "In our tests the cohesive energies of 22 transition metals missed by 0.4 eV per atom on average, and a compound carries its elements' errors in proportion.", "The states at the Fermi level are averaged over about 0.1 eV.", "The formation energy is relative to bcc Mo and N₂ molecules.", "The relaxed crystal is itself among the listed phases, one from the Materials Project."], "structure": {"cell": {"a": 2.847, "c": 5.673}, "sites": [["Mo", "2a", 0, 0, 0], ["N", "2c", "1/3", "2/3", 0.25]], "relaxed_in": "r²SCAN", "before_relaxation": {"source": "a calculated one from the Materials Project", "space_group": "P6_3/mmc", "cell": {"a": 2.871, "c": 5.707}, "sites": [["Mo", "2a", 0, 0, 0], ["N", "2c", "1/3", "2/3", 0.25]]}}, "values": {"formation_energy_eV_per_atom": -0.485, "energy_above_hull_meV_per_atom": 60, "cohesive_energy_eV_per_atom": 5.69, "band_gap_eV": 0.0, "states_at_fermi_level_per_eV_per_atom": 0.45, "unenhanced_sommerfeld_coefficient_mJ_per_K2_per_mol_of_atoms": 1.05, "density_g_per_cm3": 9.17, "volume_Å3_per_atom": 9.96, "magnetic_order": "none", "dimensions_of_bonding": 3, "is_polar": false, "nearest_neighbours_Å": {"Mo–N": 2.17}, "neighbours": {"Mo": "6 N at 2.17 Å and 8 Mo (2 at 2.84 and 6 at 2.85 Å) [MoN₆ octahedron, angles 82 to 98°]", "N": "6 Mo at 2.17 Å"}, "lowest_mixture_of_other_formulas": [{"formula": "Mo5N6", "space_group": "P6_3/mcm", "share_of_atoms": 0.917, "formation_energy_eV_per_atom": -0.595, "structure_is_by_analogy": true}, {"formula": "Mo", "share_of_atoms": 0.083}], "energy_above_that_mixture_meV_per_atom": 60}, "measured": ["Measured at an unlisted temperature, in space group P6_3mc: a = 5.737 Å and c = 5.619 Å (Bull et al., Journal of Solid State Chemistry 177, 1488, 2004; COD 1532798). The relaxed volume is 0.6% smaller. The relaxed crystal is more symmetric than the measured one: its cell's shape differs by strains of up to 1.1%, and its atoms are displaced by up to 0.11 Å. The measured crystal has four times as many atoms in its primitive cell.", "The measured bulk modulus is about 335 GPa, by x-ray diffraction under pressure, on a powder, for the crystal whose published structure has space group P6_3mc (Wang et al., Scientific Reports, 2015).", "The measured isotropic shear modulus is 190 GPa, by ultrasonic measurements, on a polycrystal, for the crystal whose published structure has space group P6_3mc (Zou et al., Inorganic Chemistry, 2021).", "The measured hardness is about 30 GPa, a Vickers hardness, under 0.245 and 0.49 N, by indentation, on a single crystal, for the crystal whose published structure has space group P6_3mc (Wang et al., Scientific Reports, 2015).", "The measured superconducting critical temperature is 13.8 K, by magnetic susceptibility, on a powder, for the crystal whose published structure has space group P6_3mc (Wang et al., Scientific Reports, 2015).", "Measured on MoN (hexagonal, ordered, P63mc): band gap 0 eV (a metal, no gap).", "Measured on MoN (hexagonal): density 9.2 g/cm³ (298 K).", "Measured on MoN (hexagonal): density 9.18 g/cm³ (theoretical (full) density).", "Measured on MoN (phase not stated): formation enthalpy -70 kJ/mol, or -0.363 eV/atom.", "Measured on MoN (phase not stated): formation enthalpy -17 kcal/mol.", "Measured on MoN (phase not stated): formation enthalpy -70 kJ/mol.", "Measured on MoN (P63mc): volume 10.01 Å³/atom (diffraction)."], "notes_on_the_results": {"notes": ["Another structure of this formula, a measured one (COD 1532798) in space group P6_3mc, lies 27 meV per atom below the crystal. That structure has a formation energy of −0.512 eV per atom and 10.0 Å³ per atom, and is listed with 16 atoms in its primitive cell. On its own mesh of k-points, that structure's gap is zero in r²SCAN.", "No lower state came from starting with parallel spins."]}, "run_times": {"relaxation_and_ground_state": ["r²SCAN single point, 4 runs (4 atoms): from 2 s (1,008 k-points, light settings) to 16 s (1,008 k-points, spin-polarised, light settings) on 4 vCPUs, summing to 30 s.", "r²SCAN relaxation (4 atoms, 1,183 k-points, 5 steps): 22 s on 4 vCPUs (Intel Xeon).", "r²SCAN relaxation (4 atoms, 6,348 k-points, 5 steps): 16 s on 16 vCPUs (AMD EPYC).", "r²SCAN single point with band energies (4 atoms, 1,372 k-points, bands at 412 k-points): 7 s on 4 vCPUs (AMD EPYC).", "Together these used 8.2 vCPU-minutes."]}}